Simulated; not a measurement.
{"formula": "YRhTeO6", "space_group": "P-31c", "property": "electric field gradients and quadrupole couplings", "method": {"name": "r²SCAN", "program": "dft", "known_error": "In our tests on 74 crystals, 83 quadrupole couplings of various elements lay typically 10% from the measured ones, and within 25% four times in five, though small ones can be far off."}, "notes": ["The gradients are for atoms at rest. Vzz is the tensor's principal value of largest size. A coupling is the size of eQVzz/h, for the isotope's tabulated quadrupole moment Q (Stone, IAEA, INDC(NDS)-0833, 2021).", "Spin–orbit coupling is left out, which can move the gradients at and beside Te. In our tests it moved some heavy elements' by next to nothing, and Bi's in Bi₂Se₃ by over half.", "The remaining notes are on the crystal's structure and ground state.", "In our tests on compounds of Rh, Ir, Pd, Pt or Au with oxygen or a halogen, the gap in r²SCAN was typically 30 to 50% narrower than HSE06's, which may itself be too wide."], "values": {"sites": {"Y": {"Vzz_1e21_V_per_m2": -3.54, "asymmetry": 0.0}, "Rh": {"Vzz_1e21_V_per_m2": -2.1, "asymmetry": 0.0}, "Te": {"Vzz_1e21_V_per_m2": 4.95, "asymmetry": 0.0}, "O": {"Vzz_1e21_V_per_m2": -11.2, "asymmetry": 0.68, "Vzz_axis": "at 87° to its shortest bond (to Te)", "isotope": "17O", "quadrupole_coupling_size_MHz": 6.93, "highest_NQR_line_MHz": 1.93}}}, "structure": {"cell": {"a": 5.188, "c": 9.68}, "sites": [["Y", "2b", 0, 0, 0], ["Rh", "2c", "1/3", "2/3", 0.25], ["Te", "2d", "2/3", "1/3", 0.25], ["O", "12i", 0.0137, 0.3637, 0.6392]], "relaxed_in": "r²SCAN", "starting_structure": "a guess, made by putting other elements into another crystal's structure, and relaxing or resizing it with learned potentials"}, "ground_state": {"method": "r²SCAN", "program": "dft", "energy_above_hull_meV_per_atom": 0, "magnetic_order": "none"}, "notes_on_the_results": {"notes": ["By Löwdin's projections, O's p orbital along the axis of Vzz holds 1.86 electrons, and the two across it 1.58 each on average. These counts move charge from anions to cations, so they compare only between sites with like neighbours, and to about 0.03 electron. In our tests such counts followed large changes of a gradient, but not always those of about 10%."]}, "run_times": {"this_property": ["r²SCAN single point with electric field gradients (18 atoms, 196 k-points): 13 s on 4 vCPUs (AMD EPYC).", "r²SCAN single point (18 atoms, 196 k-points): 19 s on 4 vCPUs (AMD EPYC).", "Together these used 2.1 vCPU-minutes."]}}